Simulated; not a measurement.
{"formula": "Mg3RhPd2", "space_group": "P4/mmm", "property": "Bader charges", "method": {"name": "r²SCAN, with Bader's analysis of the density", "program": "our DFT code", "known_error": "In our tests on over 100 crystals, our DFT code's and VASP's mean charges of an element differed by 0.01 e in the median, and by about 0.3 e at most, in perchlorates, where our DFT code's match a calculation with all the electrons."}, "notes": ["A Bader charge is not an oxidation state: in a salt it's usually smaller, and in an alloy it also counts how the atoms share the space.", "Our own script averages the atoms' charges, and gives any maximum of the density on a bond between two like atoms of a non-metal or metalloid to those atoms.", "Electrons between the atoms, as in an electride, count as an atom's unless the density has a maximum there."], "structure": {"cell": {"a": 3.145, "c": 9.285}, "sites": [["Mg", "1a", 0, 0, 0], ["Mg", "2g", 0, 0, 0.3412], ["Rh", "1d", 0.5, 0.5, 0.5], ["Pd", "2h", 0.5, 0.5, 0.1678]], "relaxed_in": "r²SCAN", "starting_structure": "a calculated one from the Alexandria database"}, "values": {"mean_charges_e": {"Mg": 1.58, "Rh": -1.76, "Pd": -1.49}, "mean_basin_volumes_Å3": {"Mg": 5.4, "Rh": 25.4, "Pd": 25.2}}, "ground_state": {"method": "r²SCAN", "program": "our DFT code", "energy_above_hull_meV_per_atom": 9, "magnetic_order": "none"}, "notes_on_the_results": {"notes": ["The remaining notes are on the crystal's structure and ground state.", "The crystal lies 9 meV per atom above another structure of this formula, one built by analogy with a form of Mg₃RhCd₂, in space group Cmmm."]}, "run_times": {"this_property": ["Our DFT code, r²SCAN single point with Bader charges (6 atoms, 968 k-points): 14 s on 4 vCPUs (AMD EPYC)."]}}